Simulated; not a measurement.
{"formula": "K2LiScP2", "space_group": "Ibam", "property": "band gap", "method": {"name": "HSE06, without phonons or spin–orbit coupling, but for the values that name the coupling", "program": "dft", "known_error": "In our tests on 150 semiconductors to which it gave 1 to 4 eV, HSE06 missed the measured gap by 0.3 eV on average, and was up to about 1 eV too narrow in ionic ones."}, "notes": ["HSE06's band edges were sought on its k-mesh, at points where the ground state's bands lie at or near their edges, and where its own levels pointed to a narrower gap. So a place that symmetry doesn't fix is usually taken from those bands, and is only rough.", "Coordinates of k are in the reciprocal axes of the conventional cell."], "values": {"band_gap_eV": 2.01, "gap_type": "indirect, but nearly direct", "valence_top_at": "near k = (0.48, 0, 0)", "conduction_bottom_at": "near k = (0.57, 0, 0)", "least_direct_gap_eV": 2.03, "least_direct_gap_at": "near k = (0.5, 0, 0)", "band_gap_with_spin_orbit_eV": 2.01}, "structure": {"cell": {"a": 6.419, "b": 14.464, "c": 6.493}, "sites": [["K", "8j", 0.2118, 0.1794, 0], ["Li", "4a", 0, 0, 0.25], ["Sc", "4b", 0.5, 0, 0.25], ["P", "8j", 0.2343, 0.4095, 0]], "relaxed_in": "r²SCAN+rVV10", "starting_structure": "a calculated one from the Open Quantum Materials Database"}, "ground_state": {"method": "r²SCAN+rVV10", "program": "dft", "energy_above_hull_meV_per_atom": 0, "band_gap_eV": 1.57, "magnetic_order": "none"}, "notes_on_the_results": {"notes": ["At their nearest, the two edges' k-points lie 0.09 Å⁻¹ apart.", "Spin–orbit coupling doesn't change the gap in r²SCAN on this structure, and so is taken not to change HSE06's."]}, "run_times": {"this_property": ["HSE06 single point with band energies (12 atoms, 32 k-points, bands at 5 k-points): 12 s on 16 vCPUs (AMD EPYC).", "r²SCAN single point, 2 runs (12 atoms): 8 s (32 k-points) and 16 s (128 k-points) on 4 vCPUs.", "r²SCAN single point with band energies (12 atoms, 32 k-points, bands at 60 k-points): 4 s on 16 vCPUs (AMD EPYC).", "r²SCAN single point with band energies, 2 runs (12 atoms, 32 k-points): 12 s (bands at 20 k-points) and 15 s (bands at 27 k-points) on 4 vCPUs (Intel Xeon).", "r²SCAN+SOC single point with band energies (12 atoms, 32 k-points, with a search for the band edges over many further k-points): 14 s on 16 vCPUs (Intel Xeon).", "Together these used 11 vCPU-minutes.", "Of these, the runs added for a study of the band edges with spin–orbit coupling (methods run: r²SCAN, r²SCAN+SOC) used 8.2 vCPU-minutes.", "A calculation may also rest on runs that weren't added for it."]}}